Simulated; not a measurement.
{"formula": "La2CoIr3Ge4", "space_group": "P-4m2", "property": "electric field gradients and quadrupole couplings", "method": {"name": "r²SCAN", "program": "dft", "known_error": "These runs use the DFT code's usual PAW data, as the ground state did."}, "notes": ["The gradients are for atoms at rest. Vzz is the tensor's principal value of largest size. A coupling is the size of eQVzz/h, for the isotope's tabulated quadrupole moment Q (Stone, IAEA, INDC(NDS)-0833, 2021). A site's number counts its element's sites in the structure's order.", "Spin–orbit coupling is left out, which can move the gradients at and beside Ir. In our tests it moved some heavy elements' by next to nothing, and Bi's in Bi₂Se₃ by over half.", "The gradients are those of the magnetic state, whose order, uneven filling of the orbitals or slight distortion can give a site a gradient or an asymmetry that the structure's symmetry forbids. Where it makes a site's atoms differ, the largest is given. An NQR line leaves out the hyperfine field of that order, which would split it.", "The remaining notes are on the crystal's structure and ground state.", "r²SCAN puts the magnetic metals Cr, Fe and Co too low in energy beside many of their compounds, so one that has been made can seem unstable, most of all where that element is among its competing phases.", "r²SCAN can give a metal moments that are too large, or that the real one lacks, and can choose the wrong order."], "caution": "Some of these results are doubtful; see the notes after them.", "values": {"sites": {"La": {"Vzz_1e21_V_per_m2": 4.29, "asymmetry": 0.55, "isotope": "139La", "quadrupole_coupling_size_MHz": 21.4, "highest_NQR_line_MHz": 4.44}, "Co": {"Vzz_1e21_V_per_m2": -1.8, "asymmetry": 0.0, "isotope": "59Co", "quadrupole_coupling_size_MHz": 18.3, "highest_NQR_line_MHz": 3.92}, "Ir1": {"Vzz_1e21_V_per_m2": 14.9, "asymmetry": 0.0, "Vzz_axis": "along c", "isotope": "191Ir", "quadrupole_coupling_size_MHz": 295, "highest_NQR_line_MHz": 147}, "Ir2": {"Vzz_1e21_V_per_m2": -5.43, "asymmetry": 0.21, "Vzz_axis": "along c (towards a neighbouring Ge)", "isotope": "191Ir", "quadrupole_coupling_size_MHz": 107, "highest_NQR_line_MHz": 53.9}, "Ge1": {"Vzz_1e21_V_per_m2": -5.23, "asymmetry": 0.0, "isotope": "73Ge", "quadrupole_coupling_size_MHz": 24.8, "highest_NQR_line_MHz": 4.13}, "Ge2": {"Vzz_1e21_V_per_m2": -5.57, "asymmetry": 0.0, "isotope": "73Ge", "quadrupole_coupling_size_MHz": 26.4, "highest_NQR_line_MHz": 4.4}, "Ge3": {"Vzz_1e21_V_per_m2": 3.38, "asymmetry": 0.4, "isotope": "73Ge", "quadrupole_coupling_size_MHz": 16.0, "highest_NQR_line_MHz": 2.63}}}, "structure": {"cell": {"a": 4.328, "c": 9.879}, "sites": [["La", "2g", 0, 0.5, 0.2489], ["Co", "1a", 0, 0, 0], ["Ir", "1b", 0.5, 0.5, 0], ["Ir", "2g", 0, 0.5, 0.6269], ["Ge", "1c", 0.5, 0.5, 0.5], ["Ge", "1d", 0, 0, 0.5], ["Ge", "2g", 0, 0.5, 0.8786]], "relaxed_in": "r²SCAN", "starting_structure": "a calculated one from the Alexandria database"}, "ground_state": {"method": "r²SCAN", "program": "dft", "energy_above_hull_meV_per_atom": 35, "magnetic_order": "antiferromagnetic"}, "notes_on_the_results": {"notes": ["At Ir2, a coarser mesh of k-points changes the gradient by 5%.", "By Löwdin's projections in the DFT code, Ir1's d orbitals hold 8.13 electrons, and dxy + dx²−y² − (dxz + dyz)/2 − dz² is −0.21, with z along the axis of Vzz; Ir2's d orbitals hold 8.11 electrons, and dxy + dx²−y² − (dxz + dyz)/2 − dz² is −0.06, with z along the axis of Vzz. These counts move charge from anions to cations, so they compare only between sites with like neighbours, and to about 0.03 electron. A positive imbalance makes Vzz more positive, but uneven p orbitals, which aren't counted, often outweigh it.", "The gradient at Ir1 and Ir2 is less sure than the known error says.", "At La, Co, Ge1, Ge2 and Ge3, a coarser mesh of k-points may change the gradient by up to a quarter, or by 0.04 × 10²¹ V/m² where it is small."]}, "run_times": {"this_property": ["r²SCAN single point with electric field gradients (20 atoms, 512 k-points, spin-polarised): 7.7 min on 16 vCPUs (Intel Xeon).", "r²SCAN single point with electric field gradients on a coarser k-mesh as a check (20 atoms, 256 k-points, spin-polarised): 4.8 min on 4 vCPUs (Intel Xeon).", "r²SCAN single point (20 atoms, 256 k-points, spin-polarised): 1.9 min on 16 vCPUs (AMD EPYC).", "Together these used 2.9 vCPU-hours."]}}